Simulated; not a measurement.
{"formula": "LaFe2Al10", "space_group": "Cmcm", "property": "magnetic ordering temperature, exchange couplings and magnons", "method": {"name": "r²SCAN linear response, with a classical Monte Carlo", "program": "The DFT code and UppASD 6.0.2"}, "notes": ["The spins are turned slightly, with all the electrons free to relax, and the energy is mapped on E = −Σ J e·e over pairs of unit vectors, so a positive J favours parallel spins.", "The response is on a k-mesh of 216 points, with 272 empty bands and a smearing of 0.1 eV.", "The model leaves out anisotropy, which can hold a collinear order against a small gain.", "The Curie–Weiss temperature is much rougher than an ordering temperature, and can have the wrong sign where couplings compete.", "A coupling's neighbours are the number of such pairs that an atom of its first site has, on average.", "The remaining notes are on the crystal's structure and ground state.", "r²SCAN puts the magnetic metals Cr, Fe and Co too low in energy beside many of their compounds, so one that has been made can seem unstable, most of all where that element is among its competing phases.", "r²SCAN can give a metal moments that are too large, or that the real one lacks, and can choose the wrong order."], "caution": "Some of these results are doubtful; see the notes after them.", "structure": {"cell": {"a": 8.984, "b": 10.202, "c": 9.042}, "sites": [["La", "4c", 0, 0.1212, 0.25], ["Fe", "8d", 0.25, 0.25, 0], ["Al", "8e", 0.2303, 0, 0], ["Al", "8f", 0, 0.1658, 0.5995], ["Al", "8f", 0, 0.3779, 0.0531], ["Al", "8g", 0.1483, 0.6273, 0.25], ["Al", "8g", 0.231, 0.3608, 0.25]], "relaxed_in": "r²SCAN", "starting_structure": "a calculated one from the Materials Project"}, "values": {"neel_temperature_K": null, "mean_field_temperature_K": null, "curie_weiss_temperature_K": -304, "model_keeps_the_order": false, "magnon_bandwidth_meV": null, "mean_spins_with_what_they_induce_μB": {"Fe": 0.75}, "chief_couplings": [{"pair": "Fe–Fe", "distance_Å": 4.49, "neighbours": 2, "spins": "parallel", "J_meV": -9.2}, {"pair": "Fe–Fe", "distance_Å": 4.52, "neighbours": 2, "spins": "opposed", "J_meV": -7.6}, {"pair": "Fe–Fe", "distance_Å": 5.1, "neighbours": 2, "spins": "parallel", "J_meV": 6.8}, {"pair": "Fe–Fe", "distance_Å": 6.37, "neighbours": 2, "spins": "opposed", "J_meV": -2.4}, {"pair": "Fe–Fe", "distance_Å": 6.37, "neighbours": 2, "spins": "opposed", "J_meV": -1.5}, {"pair": "Fe–Fe", "distance_Å": 6.8, "neighbours": 2, "spins": "parallel", "J_meV": -8.7}, {"pair": "Fe–Fe", "distance_Å": 6.8, "neighbours": 2, "spins": "parallel", "J_meV": -1.7}, {"pair": "Fe–Fe", "distance_Å": 6.82, "neighbours": 4, "spins": "opposed", "J_meV": -3.2}]}, "ground_state": {"method": "r²SCAN", "program": "dft", "energy_above_hull_meV_per_atom": 8, "magnetic_order": "antiferromagnetic"}, "notes_on_the_results": {"notes": ["In this calculation it is a metal.", "All of one atom's couplings add up to: Fe +6.54 meV. In such a sum each counts as positive where it favours this order. The model fades them out between 7 and 14 Å, and each sum is of the faded ones, though the chief couplings are given whole. Couplings that aren't listed change these sums markedly. In the model, parallel spins lie 43 meV per spin above this order, with the structure held.", "Cooled in UppASD, the model ends in another collinear order, 29 meV per spin below this order. That gain is 90.0% of the cooled state's energy. In that state the Fe–Fe pairs at 4.49 Å that are parallel in this order have a mean cosine of −1.00, and the Fe–Fe pairs at 6.80 Å that are parallel in this order have a mean cosine of −1.00.", "In a classical Monte Carlo (UppASD) the cooled state orders at 182 K, against 252 K in mean field. Since that state isn't the collinear order that was calculated, neither of its temperatures is given as a value. Couplings from small turns may not hold so far from the calculated order, so they suggest only that turning some spins would lower it. Moments this small change their size as they turn, which the model leaves out, so the temperatures may be wrong by a factor of two or more."]}, "run_times": {"this_property": ["r²SCAN single point (26 atoms, 36 k-points, spin-polarised, light settings): 13 s on 16 vCPUs (AMD EPYC).", "r²SCAN single point with exchange couplings (26 atoms, 216 k-points, spin-polarised): 32 min on 16 vCPUs (AMD EPYC).", "UppASD, classical Heisenberg Monte Carlo temperature scan with the model's ground state (4 spins and 208 couplings per cell, supercells of some thousands of spins): 42 s on 16 vCPUs (AMD EPYC).", "Together these used 8.9 vCPU-hours."]}}